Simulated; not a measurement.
{"formula": "Cu2GeS3", "space_group": "Cc", "property": "sound speeds, the Debye temperature, and rough estimates of the thermal conductivity", "method": {"name": "Christoffel's equation for sound, starting from the crystal as relaxed in PBEsol", "program": "dft", "run_in": "PBEsol", "by_quantity": ["Debye temperature, longitudinal speed of sound, transverse speed of sound: PBEsol, from the elastic constants"], "in_general": "The elastic constants, from strained cells in the ground state's own method, give the speeds and the Debye temperature. Cahill's model gives the conductivity of a glass, and Slack's formula a rough one for the crystal, with no scattering calculated and the anharmonicity guessed from Poisson's ratio. In our test on 51 measured crystals, with r²SCAN's elastic constants, Slack's was typically off by a factor of 2.6, either way. The ground state's own program gives the stresses. Our own scripts fit the elastic constants to them, and apply the published formulas."}, "structure": {"cell": {"a": 6.383, "b": 11.123, "c": 6.416, "beta": 109.22}, "sites": [["Cu", "4a", 0, 0.0838, 0], ["Cu", "4a", 0.006, 0.2529, 0.5005], ["Ge", "4a", 0.0203, 0.4119, 0.019], ["S", "4a", 0.3775, 0.0838, 0.1306], ["S", "4a", 0.3808, 0.25, 0.629], ["S", "4a", 0.3893, 0.4149, 0.1268]], "relaxed_in": "PBEsol", "starting_structure": "a calculated one from the Materials Project"}, "values": {"longitudinal_sound_speed_of_a_polycrystal_in_km/s": 5.42, "shear_sound_speed_of_a_polycrystal_in_km/s": 2.82, "Debye_mean_of_the_sound_speeds_in_km/s": 3.12, "highest_sound_speed_in_any_direction_in_km/s": 5.85, "lowest_sound_speed_in_any_direction_in_km/s": 2.22, "acoustic_impedance_of_a_polycrystal_in_MRayl": 24.8, "Debye_temperature_from_the_elastic_constants_in_K": 355, "least_lattice_thermal_conductivity_at_300_K_by_Cahill's_model_in_W/(m_K)": 0.81, "lattice_thermal_conductivity_at_300_K_by_Slack's_formula_in_W/(m_K)": 3.2}, "notes_on_the_results": {"notes": ["Sound, from the elastic constants by the DFT code's PBEsol: in a polycrystal 5.42 km/s lengthwise and 2.82 in shear, from a bulk modulus of 85.8 GPa, a shear modulus of 36.3 GPa and a density of 4.57 g/cm³. Its acoustic impedance is 24.8 MRayl.", "The three waves' speeds in km/s are 5.72, 3.03 and 2.53 along a; 5.70, 3.28 and 2.22 along b; 5.50, 2.90 and 2.55 along c. Over all directions they range from 2.22 to 5.85.", "Debye temperature: 355 K, from a mean speed of 3.12 km/s, which is over the single crystal's directions and weights the slowest waves most.", "Cahill's model gives 0.81 W/(m K) at 300 K for the conductivity that its lattice would have as a glass, which is roughly the least that it could have.", "Slack's formula gives 3.2 W/(m K) at 300 K, for 12 atoms in the primitive cell and a Grüneisen parameter of 1.87, which is only guessed from Poisson's ratio, 0.31. No scattering of phonons was calculated."]}, "run_times": {"this_calculation": ["PBEsol relaxation in a fixed cell for the elastic constants, 8 runs (12 atoms, 11×11×11 k-mesh): from 1.8 min to 8.9 min (both of those: 5 steps) on 16 vCPUs, summing to 36 min."]}}